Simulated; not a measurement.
{"formula": "BiGa2S4", "space_group": "P4/nnc", "property": "large polarons", "method": {"name": "r²SCAN, by Fröhlich's model and Feynman's solution of it, from the band masses, the Born charges and the vibrations at Γ", "program": "dft", "known_error": "In our tests on six simple semiconductors and halides, the electrons' coupling lay within 20% of the value that follows from measurements in five (listed by Devreese, arXiv:cond-mat/0004497) and was half of it in CuCl (whose measured phonon we took from memory), and holes, edges of d or f bands and compounds of Pb, Bi or Po weren't tested."}, "notes": ["Spin–orbit coupling is left out. Where an edge is made of the levels of Bi, other than s levels, it can change that carrier's mass severalfold, and the other values change with the mass.", "Masses are in electron masses, at the polar phonons' energy from each band edge, and α is the Fröhlich coupling. The model leaves out short-range forces, which can trap a carrier whatever its α.", "Here k is in the reciprocal vectors of the cell that is given.", "The remaining notes are on the crystal's structure and ground state.", "Without spin–orbit coupling, the gap in r²SCAN of a compound of Pb, Bi or Po can be far wider than the real one, as it is in PbTe and Bi₂Te₃.", "With spin–orbit coupling a gap in r²SCAN is usually too narrow, so it needn't be nearer the real one than the gap without."], "structure": {"origin_choice": 2, "cell": {"a": 7.594, "c": 12.113}, "sites": [["Bi", "4e", 0.25, 0.25, 0.1201], ["Ga", "4c", 0.25, 0.75, 0.75], ["Ga", "4d", 0.25, 0.75, 0], ["S", "16k", 0.0891, 0.5903, 0.6252]], "relaxed_in": "r²SCAN", "starting_structure": "a calculated one from the Materials Project"}, "values": {"electron_frohlich_coupling": 3.64, "electron_polaron_binding_meV": 108, "electron_polaron_mass_m_e": null, "hole_frohlich_coupling": 2.66, "hole_polaron_binding_meV": 79, "hole_polaron_mass_m_e": 3.5, "mean_longitudinal_polar_phonon_meV": 28}, "ground_state": {"method": "r²SCAN", "program": "dft", "energy_above_hull_meV_per_atom": 0, "magnetic_order": "none"}, "notes_on_the_results": {"notes": ["ε∞ is 6.34 and ε₀ is 14.6, and 1/ε∞ − 1/ε₀, as a mean over directions, is 0.0868. The longitudinal polar modes that screen most lie between 13 and 46 meV. One mean stands for them only roughly.", "Electrons, at a point near k = (0.4, 0, 0): the conductivity mass is 2.6, and α uses ⟨√m⟩² = 3.3. Summed over the polar modes, α is 3.64, and with a mean phonon of 28 meV the length √(ħ/2mω) is 6.4 Å. The polaron is bound by 108 meV, and its mass is 6.5. The band is no ellipsoid, and by a rough estimate its warping could change the polaron's mass by over a fifth. So the polaron's mass counts as no value.", "Holes, at A: the conductivity mass is 1.9, and α uses ⟨√m⟩² = 2.0, over 2 bands. Summed over the polar modes, α is 2.66, and with a mean phonon of 29 meV the length √(ħ/2mω) is 8.2 Å. The polaron is bound by 79.0 meV, and its mass is 3.5. With the band's anisotropy, the coupling adds to the polaron's mass, to first order, as α = 3.10 would in a round band. The bands' mixing, which is left out, would make the polaron heavier. By direction and band, the masses run from about 0.67 to 9.2 or more, so one mass stands for them only roughly. Another valley at a point near k = (0.01, 0, 0.47), 0.08 eV further from the gap, is left out.", "Each band within 0.12 eV of an edge is calculated out to 0.4 Å⁻¹ from it, and interpolated smoothly between the calculated directions. The conductivity mass is from the carriers' mean squared speed in those bands, by Boltzmann's weights. Their kT is set to two fifths of the phonons' energy, so that a parabolic band's current would be carried at that energy.", "For the coupling and the range of masses, a band is taken as a parabola in each direction, which understates α and the polaron's mass where it flattens further out. Where it doesn't reach the phonons' energy, the parabola is fitted where it comes nearest to that, and is rough. In the coupling, a split-off band counts by its Boltzmann factor at 300 K, or is left out if it's over 0.04 eV away and flat in some direction. A polaron's mass is the conductivity mass times the factor that Feynman's whole solution gives for the ellipsoid that best fits its band."]}, "run_times": {"this_property": ["r²SCAN DFPT Γ-point phonons, permittivity and Born charges with their ground state (28 atoms, 18 k-points, further k-points of its own for the field's response): 98 s on 16 vCPUs (AMD EPYC).", "r²SCAN single point with band energies, 4 runs (28 atoms, 18 k-points): from 10 s (bands at 10 k-points) to 36 s (bands at 169 k-points) on 16 vCPUs, summing to 1.7 min.", "r²SCAN single point with band energies, 8 runs (28 atoms, 18 k-points): from 16 s (bands at 3 k-points) to 64 s (bands at 10 k-points) on 4 vCPUs, summing to 4.8 min.", "Together these used 72 vCPU-minutes."]}}